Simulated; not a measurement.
{"formula": "BiF3", "space_group": "Pnma", "property": "electric field gradients and quadrupole couplings", "method": {"name": "r²SCAN", "program": "dft", "known_error": "In our tests on 74 crystals, 83 quadrupole couplings of various elements lay typically 10% from the measured ones, and within 25% four times in five, though small ones can be far off."}, "notes": ["The gradients are for atoms at rest. Vzz is the tensor's principal value of largest size. A coupling is the size of eQVzz/h, for the isotope's tabulated quadrupole moment Q (Stone, IAEA, INDC(NDS)-0833, 2021, and for Bi arXiv:2503.19488). A site's number counts its element's sites in the structure's order. The gradients are calculated with harder PAW data than usual, which can change the gradients at elements other than Bi by about a tenth.", "Spin–orbit coupling is left out, which can move the gradients at and beside Bi. In our tests it moved some heavy elements' by next to nothing, and Bi's in Bi₂Se₃ by over half.", "The remaining notes are on the crystal's structure and ground state.", "A crystal with this formula and space group has been made, but this one began from another, predicted structure, and needn't have the same arrangement of atoms.", "Without spin–orbit coupling, the gap in r²SCAN of a compound of Pb, Bi or Po can be far wider than the real one, as it is in PbTe and Bi₂Te₃.", "With spin–orbit coupling a gap in r²SCAN is usually too narrow, so it needn't be nearer the real one than the gap without."], "structure": {"cell": {"a": 7.277, "b": 4.09, "c": 7.132}, "sites": [["Bi", "4c", 0.2239, 0.25, 0.1049], ["F", "4c", 0.0589, 0.25, 0.3695], ["F", "4c", 0.2084, 0.25, 0.7607], ["F", "4c", 0.4058, 0.25, 0.4685]], "relaxed_in": "r²SCAN", "starting_structure": "a calculated one from the Open Quantum Materials Database"}, "values": {"sites": {"Bi": {"Vzz_1e21_V_per_m2": -11.1, "asymmetry": 0.17, "Vzz_axis": "towards a neighbouring F", "isotope": "209Bi", "quadrupole_coupling_size_MHz": 113, "highest_NQR_line_MHz": 18.8}, "F1": {"Vzz_1e21_V_per_m2": 7.21, "asymmetry": 0.34}, "F2": {"Vzz_1e21_V_per_m2": -5.88, "asymmetry": 0.37}, "F3": {"Vzz_1e21_V_per_m2": -4.16, "asymmetry": 0.61}}}, "ground_state": {"method": "r²SCAN", "program": "dft", "energy_above_hull_meV_per_atom": 21, "magnetic_order": "none"}, "notes_on_the_results": {"notes": ["By Löwdin's projections, Bi's p orbital along the axis of Vzz holds 0.41 electrons, and the two across it 0.41 each on average. These counts move charge from anions to cations, so they compare only between sites with like neighbours, and to about 0.03 electron. In our tests an imbalance of under 0.2 electron followed the gradient poorly.", "The remaining notes are on the crystal's structure and ground state.", "The crystal lies 21 meV per atom above another structure of this formula, in space group Pnma too but with its atoms arranged differently."]}, "run_times": {"this_property": ["r²SCAN single point with electric field gradients (16 atoms, 192 k-points, 800 eV cutoff): 38 s on 4 vCPUs (AMD EPYC).", "r²SCAN single point (16 atoms, 192 k-points): 24 s on 4 vCPUs (AMD EPYC).", "Together these used 4.1 vCPU-minutes."]}}